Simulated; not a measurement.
{"formula": "Ni12Ga3Ge", "space_group": "P4/mmm", "property": "Bader charges", "method": {"name": "r²SCAN, with Bader's analysis of the density", "program": "our DFT code", "known_error": "In our tests on over 100 crystals, our DFT code's and VASP's mean charges of an element differed by 0.01 e in the median, and by about 0.3 e at most, in perchlorates, where our DFT code's match a calculation with all the electrons."}, "notes": ["Sites are numbered by element in the order of the structure's list, and are given only where an element's atoms differ by 0.05 e or more.", "A Bader charge is not an oxidation state: in a salt it's usually smaller, and in an alloy it also counts how the atoms share the space.", "Our own script averages the atoms' charges, and gives any maximum of the density on a bond between two like atoms of a non-metal or metalloid to those atoms.", "Electrons between the atoms, as in an electride, count as an atom's unless the density has a maximum there."], "caution": "The crystal's structure or ground state is in some doubt; see the notes after the results.", "values": {"mean_charges_e": {"Ni": -0.13, "Ga": 0.46, "Ge": 0.22}, "charges_of_unlike_sites_e": {"Ni1": -0.15, "Ni2": -0.08, "Ni3": -0.15, "Ni4": -0.15, "Ni5": -0.11}, "mean_basin_volumes_Å3": {"Ni": 11.0, "Ga": 10.9, "Ge": 12.3}}, "structure": {"cell": {"a": 3.537, "c": 14.16}, "sites": [["Ni", "1a", 0, 0, 0], ["Ni", "1b", 0, 0, 0.5], ["Ni", "2g", 0, 0, 0.2508], ["Ni", "4i", 0, 0.5, 0.1251], ["Ni", "4i", 0, 0.5, 0.3757], ["Ga", "1c", 0.5, 0.5, 0], ["Ga", "2h", 0.5, 0.5, 0.2495], ["Ge", "1d", 0.5, 0.5, 0.5]], "relaxed_in": "r²SCAN", "starting_structure": "a calculated one from the Alexandria database"}, "ground_state": {"method": "r²SCAN", "program": "our DFT code", "energy_above_hull_meV_per_atom": 1, "magnetic_order": "ferromagnetic"}, "notes_on_the_results": {"notes": ["The remaining notes are on the crystal's structure and ground state.", "DFT often gives a metal weak moments that the real one lacks, so this one's may not be real."]}, "run_times": {"this_property": ["Our DFT code, r²SCAN single point with Bader charges (16 atoms, 1,176 k-points, spin-polarised): 81 s on 16 vCPUs (AMD EPYC)."]}}